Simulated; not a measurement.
{"material": "amorphous Al₇₄P₁₆Si₁₀ oxide", "family": "silicate glasses and oxynitrides", "design": {"base": "Al", "second": "Si", "second_percent": 10, "third": "P", "third_percent": 16, "fourth": null, "fourth_percent": 0, "nitrogen": 0}, "nominal_atomic_percent": {"Al": 27.31, "O": 63.1, "P": 5.9, "Si": 3.69}, "method": "One cell of this glass, which learned potentials quenched from the melt and DFT then relaxed. One cell's values scatter about the glass's. Springs kept the hot anions from pairing. So fast a quench leaves more disorder than a real glass has, and the composition may really crystallise or unmix. VASP then calculated the cells in r²SCAN+rVV10 at one k-point, without spin. A cell counts as relaxed if no force is over 0.15 eV/Å. A learned potential proposes how the ions follow a strain or a field, and directions in which it slides are pinned. That can leave one cell's modulus a fifth too high. The moduli are Voigt's averages, an upper bound. Neighbours are counted within 1.32 times the cation's usual distance to its three nearest anions, and their means are over the cations. The mean bond length averages each kind of bond's median. The formation energy is from the elements' crystals and molecules, whose runs had their own cutoff and k-meshes, with no correction. The electrons' responses are plain r²SCAN's. The spectrum is of independent electrons on a finer mesh, with the empty bands raised by HSE06's shift. Tauc's line is fitted where α is 30,000 to 200,000 per cm, and no gap is given where it ends well below the cells' lowest transitions. The index is at 633 nm, from ε∞ in a finite field, with that spectrum's dispersion.", "check_against_measurements": {"summary": "Against measurements on dense films and bulk glasses of oxides and oxynitrides, this method's mean error, and its root-mean-square error in a change, were: density 1% low and 5% (45 cases); Young's modulus 18% low and 21% (29 cases); index 1% high and 3% (34 cases); dielectric constant κ 3% low and 37% (76 cases); Tauc gap 13% low and 23% (31 cases, and 1 with no value). Over amorphous materials of all sorts, they were 1% high and 2% for 50 bond lengths, and 1% high and 13% for 53 coordination numbers. No formation energy or thermal conductivity was compared.", "properties": {"density": {"bar": "met", "least_change_taken_as_resolved": "12%"}, "Young's modulus": {"bar": "missed, with an error in a change of 21% (23% among films), against a bar of 11% and 64% for predicting no change", "least_change_taken_as_resolved": "26%"}, "refractive index": {"bar": "missed, with an error in a change of 4.1% among films, against a bar of 3.5% and 19% for predicting no change", "least_change_taken_as_resolved": "7%"}, "dielectric constant κ": {"bar": "missed, with an error in a change of 37% (45% among films), against a bar of 15% and 90% for predicting no change", "least_change_taken_as_resolved": "57%"}, "Tauc gap": {"bar": "missed, with an error in a change of 23%, against a bar of 9% and 39% for predicting no change", "least_change_taken_as_resolved": "26%"}, "mean bond length": {"bar": "missed, with an error in a change of 2.7% among films, against a bar of 2% and 22% for predicting no change", "least_change_taken_as_resolved": "4%"}, "mean coordination number": {"bar": "missed, with an error in a change of 13% (15% among films), against a bar of 10% and 69% for predicting no change", "least_change_taken_as_resolved": "17%"}}}, "atoms_in_the_cell": {"Al": 28, "O": 63, "P": 6, "Si": 3}, "density_g_per_cm3": 2.864, "youngs_modulus_gpa": 121.343, "mean_coordination": 4.405, "mean_bond_length_angstrom": 1.756, "formation_energy_ev_per_atom": -3.055, "static_dielectric_constant": 6.349, "refractive_index": 1.598, "tauc_gap_ev": 6.324, "bulk_modulus_gpa": 79.288, "shear_modulus_gpa": 48.735, "electronic_dielectric_constant": 2.521, "hse06_gap_between_levels_at_gamma_ev": 5.816, "failures": [], "structure_from_the_learned_potential": {"cubic_cell_side_angstrom": 10.562, "positions_angstrom": {"Al": [[8.927, 5.152, 2.082], [6.734, 4.815, 7.508], [5.381, 7.149, 8.911], [10.348, 10.465, 8.0], [1.367, 0.425, 10.488], [2.456, 1.163, 7.388], [7.897, 8.033, 3.026], [1.638, 4.842, 10.123], [3.823, 9.956, 10.381], [2.228, 7.521, 10.266], [7.211, 10.349, 6.82], [4.961, 7.238, 1.049], [0.584, 7.224, 7.659], [4.13, 4.077, 7.907], [5.525, 1.878, 8.328], [8.019, 6.772, 0.136], [6.506, 5.649, 4.371], [1.935, 8.827, 6.0], [3.461, 2.773, 0.061], [6.304, 1.909, 0.817], [3.902, 4.47, 4.74], [0.774, 0.005, 3.144], [0.633, 2.751, 1.84], [0.818, 4.79, 3.929], [4.726, 7.865, 4.053], [2.392, 6.428, 2.561], [3.505, 6.656, 6.268], [8.748, 4.335, 5.113]], "O": [[8.728, 2.618, 9.37], [8.917, 7.755, 9.57], [5.313, 5.521, 8.312], [7.671, 0.96, 0.309], [3.051, 10.098, 6.803], [9.913, 0.415, 9.918], [1.732, 1.878, 5.948], [7.947, 0.211, 5.284], [9.42, 7.07, 7.274], [1.98, 6.181, 0.874], [0.199, 9.079, 2.349], [0.852, 6.748, 3.411], [0.96, 0.955, 1.613], [3.185, 4.178, 9.427], [6.874, 0.929, 8.0], [4.822, 6.148, 5.043], [4.983, 9.294, 1.081], [1.757, 7.037, 6.412], [4.241, 7.745, 7.57], [3.388, 4.813, 6.467], [4.199, 3.319, 1.65], [5.645, 0.899, 2.075], [7.2, 9.447, 2.224], [1.378, 6.601, 9.082], [6.69, 3.416, 1.643], [10.358, 4.836, 5.277], [1.78, 3.342, 0.644], [8.194, 4.908, 8.394], [5.26, 2.292, 10.052], [5.417, 4.322, 3.599], [3.988, 7.434, 10.137], [0.104, 4.399, 9.408], [2.123, 9.274, 10.468], [10.024, 0.865, 4.055], [8.024, 4.954, 3.561], [8.587, 9.42, 7.73], [5.775, 3.369, 7.427], [3.431, 8.163, 5.176], [6.99, 7.511, 7.924], [8.533, 6.923, 1.794], [9.578, 2.37, 1.057], [3.875, 7.362, 2.508], [6.378, 7.265, 10.47], [5.081, 9.566, 3.573], [6.434, 7.272, 3.627], [10.482, 4.416, 2.384], [0.884, 9.19, 4.665], [0.703, 9.017, 7.506], [8.654, 2.592, 5.236], [1.289, 2.888, 3.663], [2.603, 5.102, 3.705], [5.383, 5.52, 1.419], [7.295, 5.11, 5.868], [3.631, 2.71, 4.598], [2.335, 0.654, 3.842], [9.885, 0.916, 6.633], [1.288, 0.779, 8.637], [3.106, 0.998, 0.057], [4.649, 9.927, 8.849], [5.721, 9.562, 6.404], [3.786, 2.129, 7.88], [8.549, 5.017, 0.298], [9.139, 7.968, 4.201]], "P": [[5.761, 9.976, 2.302], [9.004, 1.552, 10.475], [2.283, 2.007, 4.523], [9.166, 1.151, 5.284], [5.398, 4.146, 2.041], [8.449, 7.899, 8.101]], "Si": [[9.112, 4.23, 9.482], [4.448, 9.372, 7.331], [0.075, 8.161, 3.672]]}}, "structure_relaxed_by_dft": {"cubic_cell_side_angstrom": 10.564, "positions_angstrom": {"Al": [[8.93, 5.156, 2.088], [6.727, 4.817, 7.511], [5.382, 7.152, 8.911], [10.351, 10.461, 8.0], [1.365, 0.426, 10.493], [2.456, 1.162, 7.388], [7.9, 8.039, 3.032], [1.639, 4.841, 10.119], [3.822, 9.96, 10.382], [2.228, 7.52, 10.264], [7.216, 10.342, 6.825], [4.969, 7.24, 1.043], [0.584, 7.215, 7.65], [4.131, 4.074, 7.908], [5.527, 1.876, 8.328], [8.025, 6.778, 0.141], [6.507, 5.649, 4.373], [1.937, 8.823, 5.998], [3.451, 2.777, 0.065], [6.305, 1.901, 0.814], [3.904, 4.469, 4.735], [0.769, 0.011, 3.148], [0.631, 2.752, 1.844], [0.814, 4.79, 3.938], [4.727, 7.865, 4.055], [2.39, 6.429, 2.558], [3.507, 6.654, 6.265], [8.743, 4.334, 5.12]], "O": [[8.735, 2.614, 9.384], [8.92, 7.758, 9.576], [5.308, 5.524, 8.313], [7.675, 0.955, 0.313], [3.046, 10.099, 6.801], [9.919, 0.421, 9.926], [1.748, 1.872, 5.941], [7.958, 0.208, 5.292], [9.417, 7.072, 7.281], [1.98, 6.175, 0.87], [0.182, 9.092, 2.346], [0.853, 6.754, 3.406], [0.96, 0.956, 1.615], [3.184, 4.173, 9.425], [6.872, 0.922, 8.002], [4.822, 6.151, 5.041], [4.978, 9.297, 1.078], [1.759, 7.028, 6.404], [4.241, 7.746, 7.572], [3.399, 4.81, 6.462], [4.191, 3.351, 1.639], [5.649, 0.895, 2.074], [7.19, 9.444, 2.23], [1.382, 6.599, 9.077], [6.686, 3.41, 1.639], [10.355, 4.841, 5.288], [1.772, 3.34, 0.639], [8.181, 4.907, 8.404], [5.261, 2.294, 10.052], [5.415, 4.33, 3.59], [3.988, 7.435, 10.138], [0.106, 4.4, 9.399], [2.122, 9.275, 10.477], [10.034, 0.871, 4.069], [8.022, 4.95, 3.563], [8.595, 9.423, 7.738], [5.781, 3.367, 7.433], [3.436, 8.169, 5.18], [6.991, 7.523, 7.928], [8.534, 6.922, 1.803], [9.576, 2.365, 1.069], [3.883, 7.352, 2.503], [6.383, 7.265, 10.466], [5.073, 9.564, 3.57], [6.439, 7.277, 3.639], [10.485, 4.415, 2.392], [0.893, 9.198, 4.658], [0.702, 9.011, 7.499], [8.663, 2.591, 5.244], [1.29, 2.891, 3.668], [2.598, 5.11, 3.711], [5.416, 5.532, 1.423], [7.289, 5.106, 5.873], [3.631, 2.715, 4.583], [2.338, 0.658, 3.831], [9.894, 0.917, 6.639], [1.289, 0.774, 8.637], [3.106, 1.0, 0.055], [4.644, 9.929, 8.848], [5.726, 9.559, 6.401], [3.789, 2.126, 7.879], [8.563, 5.021, 0.304], [9.14, 7.977, 4.21]], "P": [[5.753, 9.975, 2.301], [9.007, 1.55, 10.488], [2.289, 2.006, 4.515], [9.172, 1.153, 5.294], [5.403, 4.155, 2.033], [8.45, 7.902, 8.11]], "Si": [[9.115, 4.231, 9.485], [4.448, 9.375, 7.326], [0.073, 8.167, 3.671]]}}, "run_times": ["melt and quench on the learned potential PET-MAD-S 1.6 (with VASP's single points, to correct its pressure), 6 runs (100 to 103 atoms): 5,012 to 8,479 s each on 4 vCPUs (AMD EPYC).", "r²SCAN+rVV10 relaxation in VASP, 6 runs (100 to 103 atoms): 224 to 359 s each on 16 vCPUs (AMD EPYC, Intel Xeon).", "r²SCAN response to a field in VASP, 4 runs (100 to 103 atoms): 802 to 1,110 s each on 16 vCPUs (AMD EPYC).", "r²SCAN+rVV10 force constants in VASP, 4 runs (100 to 103 atoms): 434 to 740 s each on 16 vCPUs (AMD EPYC, Intel Xeon).", "r²SCAN+rVV10 elastic constants in VASP, 6 runs (100 to 103 atoms): 522 to 833 s each on 16 vCPUs (AMD EPYC, Intel Xeon).", "HSE06 levels in VASP, 4 runs (100 to 103 atoms): 85 to 148 s each on 16 vCPUs (AMD EPYC, Intel Xeon).", "r²SCAN optical spectrum in VASP, 4 runs (100 to 103 atoms): 532 to 639 s each on 16 vCPUs (AMD EPYC, Intel Xeon)."]}